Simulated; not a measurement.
{"fragment": "Mo(PF3)2", "formula": "MoP2F6", "face": "Mo₅Si₃(110)", "about": "Part of a network of reactions for the thermal atomic layer deposition of Mo5Si3 on itself. The slab was cut from the crystal at rev-vdW-DF2's lattice (a = 9.661, c = 4.905 Å), and is 6.8 Å thick, with its lowest 39% of atoms held and Si outermost. In rev-vdW-DF2 it had the lowest surface energy of 18 endings of 3 low-index faces that aren't polar, each in its smallest cell, at chemical potentials midway between those of the film's equilibria with its two neighbouring solids. In rev-vdW-DF2's tests of this slab with Cl, CO and an adatom, a finer k-mesh than the energies' moved an energy of adsorption by up to 0.01 eV (0.7%), a wider cell (where the site was the same) by 0.010 eV (0.5%), and more held layers by 0.11 eV (5.8%), where the percentages are of those energies' mean size.", "method": "Plane-wave PAW DFT. rev-vdW-DF2 made the structures and vibrations, from starts that learned potentials proposed, and r²SCAN+rVV10, optB88-vdW and RPBE are single points on those structures. optB88-vdW is close kin to rev-vdW-DF2, so their agreement shows little, and RPBE has no dispersion, so it binds large fragments too weakly. A star marks what is adsorbed. Each fragment is alone in its cell on a clean face, where a film that grows is crowded and rough. Energies are electronic, with no zero-point energy unless they say so. The slab is Mo30Si24, with its lowest 21 atoms held, in a cell of 1.01 nm² by 25 Å, with a dipole correction. Its k-mesh is 2×2 shifted for structures and 3×3 for energies, which are extrapolated from a Gaussian smearing of 0.2 eV. Each energy had a search for lower electronic states. rev-vdW-DF2's also tested for a magnet, and the other methods have spin only where it found one. Free molecules and solids were relaxed in rev-vdW-DF2 too, in cells and meshes of their own, and each method has one cutoff for them and the slab. Atoms count as bonded within 1.22 times the sum of their covalent radii plus 0.1 Å, and hollows of different stacking aren't told apart. Wavenumbers are with the slab held still, so by the reduced mass the stretch of a bond to one of its atoms is too low, by up to about half where that atom is much the lighter.", "search": "The learned potential PET-MAD relaxed 112 starts, which were made by docking it at random sites. It then tried 96 changes to the lowest. Another learned potential relaxed 144 more starts. DFT relaxed 2 of the proposed structures.", "known_errors": ["Against 9 binding energies of H, O and small molecules on Ru, Rh and Ir, derived from measurements, the mean absolute error was 0.33 eV (29% of the mean size) in rev-vdW-DF2, 0.49 (43%) in r²SCAN+rVV10, 0.33 (29%) in optB88-vdW and 0.29 (25%) in RPBE. In rev-vdW-DF2, all of them were too strong. RPBE's error is mostly that of NH₃ and two alkanes, which it binds too weakly or not at all. In rev-vdW-DF2, 7 differences between them of over 0.2 eV (0.61 on average) were 25% off, and 100% had the right sign. So rev-vdW-DF2 missed our pass mark (0.2 eV and 25%, with differences under 50% off and 85% right in sign). Trends between faces are barely tested. No measured case had a halogen, a precursor or a large ligand, or was on Mo or a compound.", "In all 26 whole reactions that were checked against tabulated enthalpies (of metal halides, carbonyls and RuO₄), all four methods put the way from the gaseous precursor to the film too far uphill, by a mean 1.6 to 1.9 eV a molecule (47% to 57% of the mean size). Their spread doesn't show this error, and how it's shared among the steps is unknown.", "A random 75 early fragments were searched again, about three times as hard and from another seed. In rev-vdW-DF2 that found a state over 0.1 eV lower (3% of a mean formation energy) in 6 of them, by at most 0.8 eV. The larger ones among them had had about 50 to 65 starts on PET-MAD, where later ones have 112."], "first_starts_that_became_something_else_on_PET-MAD": {"Mo(PF2)(PF3)* + F*": 20, "Mo(PF2)F(PF3)*": 13, "Mo(PF2)2* + 2 F*": 12, "Mo(PF2)(PF)F* + 2 F*": 5, "others": 11}, "formation_energy_eV": {"reaction": "Mo(solid) + 6 HF(g) + 2 PH3(g) → Mo(PF3)2* + 6 H2(g)", "rev-vdW-DF2": -4.33, "r²SCAN+rVV10": -4.84, "optB88-vdW": -4.67, "RPBE": -2.64, "range": "2.20 eV, 53% of their mean size (0.51 eV without RPBE)", "signs": "agree"}, "in_rev-vdW-DF2": {"bonded": "Mo to 3 Mo and 3 Si", "bonds_to_the_slab_Å": {"Mo1–Si(s)": [2.39, 2.47, 2.47], "Mo1–Mo(s)": [3.06, 3.12, 3.12]}, "own_bonds_Å": {"Mo1–P3": 2.37, "F2–P3": 1.58, "P3–F4": 1.59, "P3–F5": 1.58, "Mo1–P7": 2.37, "F6–P7": 1.59, "P7–F8": 1.58, "P7–F9": 1.58}, "bader_charge_e": -0.15, "bader_charges_e": {"Mo1": 0.28, "F2": -0.8, "P3": 2.19, "F4": -0.81, "F5": -0.79, "F6": -0.81, "P7": 2.18, "F8": -0.79, "F9": -0.8}, "work_function_eV": {"clean": 4.92, "with_it": 5.43}, "d_band_centre_of_the_bonded_atoms_when_clean_eV": -0.35, "largest_move_of_a_slab_atom_Å": 0.1, "wavenumbers_cm-1": "24 26 36 40 43 77 98 120 142 168 177 192 231 261 275 336 346 352 358 472 484 773 786 787 804 808 836", "structure_Å": "Mo1 0.00 0.00 0.86; F2 -0.20 -2.74 2.86; P3 0.77 -1.55 2.48; F4 2.09 -2.42 2.34; F5 1.07 -1.02 3.94; F6 -2.57 1.91 2.34; P7 -1.60 0.65 2.48; F8 -1.10 1.00 3.94; F9 -2.72 -0.40 2.86; Mo(s) 0.67 0.72 -2.04; Si(s) -1.03 -1.11 -0.98; Mo(s) -1.91 1.60 -1.02; Mo(s) 1.74 -1.79 -1.02; Si(s) 2.26 0.62 0.09; Si(s) 0.45 2.30 0.09"}, "run_times": ["a search for a fragment's poses with the learned potential PET-MAD (63 atoms): 629 s on 16 vCPUs (Intel Xeon).", "relaxations with a learned potential, and not DFT (63 atoms): 38 s on one shared H100.", "rev-vdW-DF2 relaxation of a slab, 3 runs (54 to 63 atoms): 20 to 150 s each on 16 vCPUs (AMD EPYC).", "rev-vdW-DF2 single point on a slab, with a search for lower electronic states, 3 runs (54 to 63 atoms): 17 to 714 s each on 16 vCPUs (AMD EPYC, Intel Xeon).", "r²SCAN+rVV10 single point on a slab, with a search for lower electronic states, 2 runs (54 to 63 atoms): 51 to 100 s each on 16 vCPUs (AMD EPYC).", "optB88-vdW single point on a slab, with a search for lower electronic states, 2 runs (54 to 63 atoms): 41 to 60 s each on 16 vCPUs (Intel Xeon).", "RPBE single point on a slab, with a search for lower electronic states, 2 runs (54 to 63 atoms): 27 to 41 s each on 16 vCPUs (AMD EPYC, Intel Xeon).", "rev-vdW-DF2 force constants of an adsorbate by finite differences in the DFT code, 2 runs (63 atoms): 206 to 251 s each on 16 vCPUs (AMD EPYC)."]}